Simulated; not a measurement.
{"fragment": "CH3NH2", "formula": "CH5N", "face": "θ-CuAl₂(101)", "about": "Part of a network of reactions for the thermal atomic layer deposition of CuAl2 on itself. The slab was cut from the crystal at rev-vdW-DF2's lattice (a = 6.044, c = 4.870 Å), and is 6.3 Å thick, with its lowest 42% of atoms held and Al and Cu outermost. In rev-vdW-DF2 its surface energy is 20% above that of the lowest face that was tried, (001), at chemical potentials midway between those of the film's equilibria with its two neighbouring solids. In rev-vdW-DF2's tests of this slab with Cl, CO and an adatom, a finer k-mesh than the energies' moved an energy of adsorption by up to 0.03 eV (2.5%), a wider cell (where the site was the same) by 0.01 eV (1.1%), and more held layers by 0.11 eV (10.4%), where the percentages are of those energies' mean size. By rev-vdW-DF2's static energies this ending would take up more Al even at the film's Al-poor limit, so a lone fragment here binds to a face that would probably be partly covered. The film is taken to be this form of the crystal, though it may grow in another, or be amorphous.", "method": "Plane-wave PAW DFT. rev-vdW-DF2 made the structures and vibrations, from starts that learned potentials proposed, and r²SCAN+rVV10, optB88-vdW and RPBE are single points on those structures. optB88-vdW is close kin to rev-vdW-DF2, so their agreement shows little, and RPBE has no dispersion, so it binds large fragments too weakly. A star marks what is adsorbed. Each fragment is alone in its cell on a clean face, where a film that grows is crowded and rough. Energies are electronic, with no zero-point energy unless they say so. The slab is Al48Cu24, with its lowest 30 atoms held, in a cell of 1.41 nm² by 22.5 Å, with a dipole correction. Its k-mesh is 2×2 shifted for structures and 3×3 shifted for energies, which are extrapolated from a Gaussian smearing of 0.2 eV. Each energy had a search for lower electronic states. rev-vdW-DF2's also tested for a magnet, and the other methods have spin only where it found one. Free molecules and solids were relaxed in rev-vdW-DF2 too, in cells and meshes of their own, and each method has one cutoff for them and the slab. Atoms count as bonded within 1.22 times the sum of their covalent radii plus 0.1 Å, and hollows of different stacking aren't told apart. Wavenumbers are with the slab held still, so by the reduced mass the stretch of a bond to one of its atoms is too low, by up to about half where that atom is much the lighter.", "search": "The learned potential PET-MAD relaxed 40 starts, which were made by docking it at random sites. It then tried 16 changes to the lowest. Another learned potential relaxed 96 more starts. DFT relaxed 5 of the proposed structures.", "known_errors": ["Against 9 binding energies of H, O and small molecules on Ru, Rh and Ir, derived from measurements, the mean absolute error was 0.33 eV (29% of the mean size) in rev-vdW-DF2, 0.49 (43%) in r²SCAN+rVV10, 0.33 (29%) in optB88-vdW and 0.29 (25%) in RPBE. In rev-vdW-DF2, all of them were too strong. RPBE's error is mostly that of NH₃ and two alkanes, which it binds too weakly or not at all. In rev-vdW-DF2, 7 differences between them of over 0.2 eV (0.61 on average) were 25% off, and 100% had the right sign. So rev-vdW-DF2 missed our pass mark (0.2 eV and 25%, with differences under 50% off and 85% right in sign). Trends between faces are barely tested. No measured case had a halogen, a precursor or a large ligand, or was on Mo or a compound.", "A random 75 early fragments were searched again, about three times as hard and from another seed. In rev-vdW-DF2 that found a state over 0.1 eV lower (3% of a mean formation energy) in 6 of them, by at most 0.8 eV. The larger ones among them had had about 50 to 65 starts on PET-MAD, where later ones have 112."], "adsorption_energy_eV": {"reaction": "CH3NH2(g) → CH3NH2*", "rev-vdW-DF2": -1.06, "r²SCAN+rVV10": -1.23, "optB88-vdW": -1.06, "RPBE": -0.56, "range": "0.67 eV, 69% of their mean size (0.17 eV without RPBE)", "signs": "agree"}, "formation_energy_eV": {"reaction": "CH4(g) + NH3(g) → CH3NH2* + H2(g)", "rev-vdW-DF2": -0.02, "r²SCAN+rVV10": -0.08, "optB88-vdW": -0.03, "RPBE": 0.6, "range": "0.68 eV, 373% of their mean size (0.06 eV without RPBE)", "signs": "differ, but only by RPBE's"}, "desorption": {"about": "Whole, by detailed balance with an ideal gas, assuming that every collision sticks with no barrier, on 15 sites a nm². It may react sooner. The adsorbate's atoms vibrate harmonically on a rigid slab, with imaginary modes and those under 50 cm⁻¹ raised to that, which understates the entropy of what is loosely bound.", "°C": [200, 300, 400], "rev-vdW-DF2_zero_point_change_on_adsorbing_eV": 0.07, "free_energy_of_adsorption_at_10_Pa_eV": {"rev-vdW-DF2": [0.17, 0.41, 0.64], "r²SCAN+rVV10": [0.0, 0.24, 0.48], "optB88-vdW": [0.17, 0.41, 0.64], "RPBE": [0.67, 0.91, 1.14]}, "log10_rate_constant_per_s": {"rev-vdW-DF2": [5.9, 7.7, 8.9], "r²SCAN+rVV10": [4.2, 6.2, 7.6], "optB88-vdW": [5.9, 7.7, 8.9], "RPBE": [11.2, 12.1, 12.6], "range": [7.0, 5.9, 5.0], "range_without_RPBE": [1.7, 1.5, 1.3]}}, "in_rev-vdW-DF2": {"bonded": "N to 1 Al", "bonds_to_the_slab_Å": {"N5–Al(s)": [2.07]}, "own_bonds_Å": {"C1–H2": 1.1, "C1–H3": 1.1, "C1–H4": 1.1, "C1–N5": 1.49, "N5–H6": 1.04, "N5–H7": 1.03}, "bader_charge_e": -0.09, "bader_charges_e": {"C1": 0.29, "H2": 0.03, "H3": 0.02, "H4": 0.04, "N5": -1.21, "H6": 0.37, "H7": 0.37}, "work_function_eV": {"clean": 4.6, "with_it": 3.9}, "largest_move_of_a_slab_atom_Å": 0.25, "wavenumbers_cm-1": "49 78 93 171 198 325 587 973 978 1014 1207 1287 1403 1441 1450 1556 2958 3033 3044 3167 3330", "structure_Å": "C1 0.00 0.00 2.82; H2 -0.85 -0.61 3.14; H3 0.66 0.20 3.67; H4 -0.38 0.94 2.41; N5 0.73 -0.72 1.74; H6 1.57 -0.17 1.45; H7 1.10 -1.62 2.08; Al(s) -0.28 -1.09 -0.03"}, "run_times": ["a search for a fragment's poses with the learned potential PET-MAD (79 atoms): 148 s on 16 vCPUs (AMD EPYC).", "relaxations with a learned potential, and not DFT (79 atoms): 12 s on one shared H100.", "rev-vdW-DF2 relaxation of a slab, 6 runs (72 to 79 atoms): 53 to 231 s each on 16 vCPUs (AMD EPYC, Intel Xeon).", "rev-vdW-DF2 single point on a slab, with a search for lower electronic states, 3 runs (72 to 79 atoms): 18 to 276 s each on 16 vCPUs (AMD EPYC, Intel Xeon).", "r²SCAN+rVV10 single point on a slab, with a search for lower electronic states, 2 runs (72 to 79 atoms): 152 to 395 s each on 16 vCPUs (Intel Xeon).", "optB88-vdW single point on a slab, with a search for lower electronic states, 2 runs (72 to 79 atoms): 28 to 37 s each on 16 vCPUs (AMD EPYC).", "RPBE single point on a slab, with a search for lower electronic states, 2 runs (72 to 79 atoms): 21 to 24 s each on 16 vCPUs (AMD EPYC).", "rev-vdW-DF2 force constants of an adsorbate by finite differences in the DFT code, 2 runs (79 atoms): 345 to 619 s each on 16 vCPUs (AMD EPYC, Intel Xeon)."]}